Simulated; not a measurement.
{"formula": "CoRuSb6", "space_group": "C2/m", "property": "relaxed structure and formation energy", "method": {"name": "r²SCAN", "program": "dft", "known_error": "On compounds other than oxides and halides in our tests, it missed measured formation enthalpies by 0.06 eV per atom and volumes by 1.6% on average. Its competing phases and elements may have used any of our builds. Put on one zero, their energies agreed within 0.13 meV per atom in nine of ten, but about one magnetic run in fifty ended in another state."}, "notes": ["A learned potential took the relaxation's first steps, and DFT finished it. No distortion of lower symmetry was looked for, except any that an order of spins or orbitals brings, so the crystal may be unstable against one.", "The values with spin–orbit coupling rest on a further run, with no atom moved. All the others leave it out.", "The hull is built from a list of measured and predicted phases of these elements, in the same method. Most of those were relaxed by a learned potential and then loosely by DFT, which in a few left the potential's cell as it was.", "In our tests the cohesive energies of 22 transition metals missed by 0.4 eV per atom on average, and a compound carries its elements' errors in proportion.", "The states at the Fermi level are averaged over about 0.1 eV.", "A label such as Sb1 counts that element's sites, in the structure's order.", "Our list of phases has no other structure of this formula, so none was compared.", "r²SCAN puts the magnetic metals Cr, Fe and Co too low in energy beside many of their compounds, so one that has been made can seem unstable, most of all where that element is among its competing phases. In our tests, the formation energies of CoSb, Co₂P, Zr₂Co, HfCo₂, FeGe, FeSi and Cr₃Si lay about 0.1 to 0.2 eV per atom above measured ones, but those of Pt's alloys with Cr or Fe (CrPt₃, FePt, FePt₃ and Fe₃Pt) lay about as far below."], "values": {"formation_energy_eV_per_atom": -0.139, "energy_above_hull_meV_per_atom": 39, "cohesive_energy_eV_per_atom": 3.43, "band_gap_eV": 0.0, "states_at_fermi_level_per_eV_per_atom": 0.64, "unenhanced_sommerfeld_coefficient_mJ_per_K2_per_mol_of_atoms": 1.51, "density_g_per_cm3": 7.62, "volume_Å3_per_atom": 24.27, "magnetic_order": "none", "formation_energy_with_spin_orbit_eV_per_atom": -0.139, "band_gap_with_spin_orbit_eV": 0.0, "states_at_fermi_level_with_spin_orbit_per_eV_per_atom": 0.58, "dimensions_of_bonding": 3, "is_polar": false, "nearest_neighbours_Å": {"Co–Sb": 2.53, "Ru–Sb": 2.6}, "neighbours": {"Co": "6 Sb (2 at 2.53, 2 at 2.54 and 2 at 2.55 Å) [octahedron, angles 85 to 95°]", "Ru": "6 Sb (2 at 2.60, 2 at 2.62 and 2 at 2.63 Å) [octahedron, angles 84 to 96°]", "Sb1": "2 Ru at 2.60 Å (124° apart) and 2 Sb at 2.90 and 3.01 Å", "Sb2": "2 Co at 2.55 Å (128° apart) and 2 Sb at 2.90 and 3.01 Å", "Sb3": "1 Co at 2.53 Å, 1 Ru at 2.63 Å and 2 Sb at 2.89 and 2.99 Å", "Sb4": "1 Co at 2.54 Å, 1 Ru at 2.62 Å and 2 Sb at 2.90 and 3.00 Å"}, "lowest_mixture_of_other_formulas": [{"formula": "CoSb3", "space_group": "Im-3", "share_of_atoms": 0.5, "formation_energy_eV_per_atom": -0.142, "structure_is_from": "the Materials Project"}, {"formula": "RuSb2", "space_group": "Pnnm", "share_of_atoms": 0.375, "formation_energy_eV_per_atom": -0.286, "structure_is_from": "the Materials Project"}, {"formula": "Sb", "share_of_atoms": 0.125}], "energy_above_that_mixture_meV_per_atom": 39}, "structure": {"cell": {"a": 12.966, "b": 9.181, "c": 9.189, "beta": 134.76}, "sites": [["Co", "4e", 0.25, 0.25, 0], ["Ru", "4f", 0.25, 0.25, 0.5], ["Sb", "4i", 0.1584, 0, 0.3136], ["Sb", "4i", 0.1686, 0, 0.0084], ["Sb", "8j", 0.0054, 0.3426, 0.843], ["Sb", "8j", 0.1571, 0.1635, 0.6625]], "relaxed_in": "r²SCAN", "before_relaxation": {"source": "a calculated one from the Alexandria database", "space_group": "C2/m", "cell": {"a": 13.049, "b": 9.243, "c": 9.249, "beta": 134.78}, "sites": [["Co", "4e", 0.25, 0.25, 0], ["Ru", "4f", 0.25, 0.25, 0.5], ["Sb", "4i", 0.1596, 0, 0.3152], ["Sb", "4i", 0.1699, 0, 0.0087], ["Sb", "8j", 0.0055, 0.3419, 0.8416], ["Sb", "8j", 0.158, 0.1648, 0.6635]]}}, "notes_on_the_results": {"notes": ["The formation energy is relative to ferromagnetic fcc Co (lower in r²SCAN than its usual form), hcp Ru and rhombohedral Sb.", "No lower state came from starting with parallel or opposed spins."]}, "run_times": {"relaxation_and_ground_state": ["The learned potential PET-OMat, first guess at the structure, which DFT may not use (16 atoms): 10 s on 4 vCPUs (AMD EPYC).", "r²SCAN single point (16 atoms, 3×3×3 k-mesh, spin-polarised): 34 s on 4 vCPUs (Intel Xeon).", "r²SCAN single point, 12 runs: from 11 s (16 atoms, 100 k-points, light settings) to 72 s (32 atoms, 48 k-points, spin-polarised, light settings) on 16 vCPUs, summing to 6.3 min.", "r²SCAN relaxation (16 atoms, 105 k-points, 5 steps): 29 s on 16 vCPUs (Intel Xeon).", "r²SCAN single point with band energies (16 atoms, 108 k-points, bands at 171 k-points): 38 s on 16 vCPUs (Intel Xeon).", "r²SCAN single point with density of states (16 atoms, 60 k-points, 480-point k-mesh for the density of states): 42 s on 16 vCPUs (Intel Xeon).", "r²SCAN+SOC single point with density of states (16 atoms, 60 k-points, 480-point k-mesh for the density of states): 1.8 min on 16 vCPUs (Intel Xeon).", "Together these used 2.7 vCPU-hours."]}}